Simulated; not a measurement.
{"formula": "ZrTaSi", "space_group": "Pnma", "property": "relaxed structure and formation energy", "method": {"name": "r²SCAN", "program": "our DFT code", "known_error": "On alloys and other crystals with few anions or none in our tests, it missed measured formation enthalpies by 0.05 eV per atom and volumes by 1.5% on average. Its competing phases and elements may have used one too. Put on one zero, their energies agreed within 0.13 meV per atom in nine of ten, but about one magnetic run in fifty ended in another state."}, "notes": ["A learned potential took the relaxation's first steps, and DFT finished it. No distortion of lower symmetry was looked for, except any that an order of spins or orbitals brings, so the crystal may be unstable against one.", "The values with spin–orbit coupling rest on a further run, with no atom moved. All the others leave it out.", "The hull is built from a list of measured and predicted phases of these elements, in the same method. Most of those were relaxed by a learned potential and then loosely by DFT, which in a few left the potential's cell as it was.", "In our tests the cohesive energies of 22 transition metals missed by 0.4 eV per atom on average, and a compound carries its elements' errors in proportion.", "The states at the Fermi level are averaged over about 0.1 eV.", "The formation energy is relative to ω-Zr (lower in r²SCAN than its usual form), bcc Ta and diamond Si."], "structure": {"cell": {"a": 6.993, "b": 3.636, "c": 8.459}, "sites": [["Zr", "4c", 0.0419, 0.25, 0.1676], ["Ta", "4c", 0.1323, 0.25, 0.56], ["Si", "4c", 0.2558, 0.25, 0.8598]], "relaxed_in": "r²SCAN", "before_relaxation": {"source": "a calculated one from the Open Quantum Materials Database", "space_group": "Pnma", "cell": {"a": 7.007, "b": 3.648, "c": 8.485}, "sites": [["Zr", "4c", 0.0425, 0.25, 0.1675], ["Ta", "4c", 0.1327, 0.25, 0.5599], ["Si", "4c", 0.2548, 0.25, 0.8596]]}}, "values": {"formation_energy_eV_per_atom": -0.782, "energy_above_hull_meV_per_atom": 0, "cohesive_energy_eV_per_atom": 6.89, "band_gap_eV": 0.0, "states_at_fermi_level_per_eV_per_atom": 0.53, "unenhanced_sommerfeld_coefficient_mJ_per_K2_per_mol_of_atoms": 1.25, "density_g_per_cm3": 9.27, "volume_Å3_per_atom": 17.93, "magnetic_order": "none", "formation_energy_with_spin_orbit_eV_per_atom": -0.783, "band_gap_with_spin_orbit_eV": 0.0, "states_at_fermi_level_with_spin_orbit_per_eV_per_atom": 0.54, "dimensions_of_bonding": 3, "is_polar": false, "nearest_neighbours_Å": {"Ta–Si": 2.6, "Zr–Si": 2.77}, "neighbours": {"Zr": "5 Si (2 at 2.77, 2 at 2.82 and 1 at 3.00 Å), 6 Ta at 3.05 to 3.45 Å and 4 Zr (2 at 3.42 and 2 at 3.64 Å)", "Ta": "4 Si (2 at 2.60, 1 at 2.68 and 1 at 2.72 Å), 4 Ta (2 at 2.79 and 2 at 3.64 Å) and 6 Zr at 3.05 to 3.45 Å", "Si": "4 Ta (2 at 2.60, 1 at 2.68 and 1 at 2.72 Å) and 5 Zr (2 at 2.77, 2 at 2.82 and 1 at 3.00 Å)"}, "shortest_distances_of_other_pairs_Å": {"Si–Si": 3.64}, "lowest_mixture_of_other_formulas": [{"formula": "Zr2TaSi2", "space_group": "P4/mbm", "share_of_atoms": 0.833, "formation_energy_eV_per_atom": -0.883, "structure_is_from": "OQMD"}, {"formula": "Ta", "space_group": "P-42_1m", "share_of_atoms": 0.167, "formation_energy_eV_per_atom": -0.01, "lies_below_the_elements_reference": true, "structure_is_from": "the Materials Project"}], "energy_above_that_mixture_meV_per_atom": -44}, "notes_on_the_results": {"notes": ["An estimate puts this formula's other structure higher. It rests on a stored DFT result in VASP's r²SCAN+rVV10, shifted by a fit to the scale of our DFT code's r²SCAN. Only the shift depends on a structure that a learned potential relaxed. The nearest is in space group P4/nmm, and is estimated to lie about 25 meV per atom higher.", "The relaxed crystal is itself among the listed phases, one from OQMD.", "No lower state came from starting with parallel or opposed spins."]}, "run_times": {"relaxation_and_ground_state": ["The learned potential PET-MAD, first guess at the structure, which DFT may not use (12 atoms): 19 s on 4 vCPUs (AMD EPYC).", "Our DFT code, r²SCAN single point, 9 runs (12 atoms): from 8 s (180 k-points, light settings) to 53 s (168 k-points, spin-polarised, light settings) on 4 vCPUs (AMD EPYC), summing to 3.9 min.", "Our DFT code, r²SCAN single point, 3 runs (spin-polarised, light settings): from 11 s (12 atoms, 168 k-points) to 27 s (24 atoms, 90 k-points) on 16 vCPUs (AMD EPYC), summing to 59 s.", "Our DFT code, r²SCAN relaxation (12 atoms, 200 k-points, 6 steps): 20 s on 16 vCPUs (AMD EPYC).", "Our DFT code, r²SCAN single point with band energies (12 atoms, 216 k-points, bands at 210 k-points): 15 s on 16 vCPUs (AMD EPYC).", "Our DFT code, r²SCAN single point with density of states (12 atoms, 108 k-points, 864-point k-mesh for the density of states): 11 s on 16 vCPUs (AMD EPYC).", "Our DFT code, r²SCAN+SOC single point with density of states (12 atoms, 108 k-points, 864-point k-mesh for the density of states): 28 s on 16 vCPUs (AMD EPYC).", "Together these used 52 vCPU-minutes."]}}